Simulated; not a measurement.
{"formula": "C12H10Br2FeN2O6", "space_group": "P2_1/c", "property": "magnetic ordering temperature, exchange couplings and magnons", "method": {"name": "r²SCAN+rVV10 fit to collinear orders' energies, with a classical Monte Carlo", "program": "The DFT code and UppASD 6.0.2", "known_error": "On insulators in our tests, it came within a quarter of the measured ordering temperature for 8 of 17, and was mostly too high."}, "notes": ["These values belong to the calculated collinear order, which may well not be the real one, and another order would have others.", "The couplings are from the energies of collinear orders, with the relaxed crystal held. 11 runs were made, in cells of up to 132 atoms. The k-meshes have 16 to 36 points.", "The model leaves out anisotropy, which can hold a collinear order against a small gain.", "The Curie–Weiss temperature is much rougher than an ordering temperature, and can have the wrong sign where couplings compete.", "A coupling's neighbours are the number of such pairs that an atom of its first site has, on average.", "With the same couplings, quantum spins S would have mean-field and Curie–Weiss temperatures (S + 1)/S times as large as these classical ones.", "For Cr, Mn, Fe and Ni, r²SCAN's couplings are about 1.2 to 2.2 times too strong (judging by Alaei et al., arXiv:2504.15764). Classical spins order too low, which partly hides that in the temperature.", "The remaining notes are on the crystal's structure and ground state.", "Without a U, the gap in r²SCAN+rVV10 of a compound with moments on an open d shell can be several times too narrow.", "r²SCAN+rVV10 can choose the wrong magnetic order, or give one to a crystal that really has none."], "caution": "Some of these results are doubtful; see the notes after them.", "structure": {"cell": {"a": 10.179, "b": 9.935, "c": 6.927, "beta": 96.14}, "sites": [["N", "4e", 0.1485, 0.1502, 0.9843], ["H", "4e", 0.0139, 0.2068, 0.3736], ["H", "4e", 0.1611, 0.7296, 0.4607], ["H", "4e", 0.1687, 0.6243, 0.2877], ["H", "4e", 0.2994, 0.0204, 0.0851], ["H", "4e", 0.3947, 0.057, 0.6017], ["Fe", "2a", 0, 0, 0], ["C", "4e", 0.1138, 0.2227, 0.4398], ["C", "4e", 0.1533, 0.5262, 0.9328], ["C", "4e", 0.1989, 0.1146, 0.4796], ["C", "4e", 0.2735, 0.125, 0.0575], ["C", "4e", 0.3268, 0.1393, 0.5655], ["C", "4e", 0.3642, 0.2278, 0.0976], ["O", "4e", 0.0696, 0.5459, 0.7881], ["O", "4e", 0.1407, 0.6355, 0.4178], ["O", "4e", 0.2016, 0.6186, 0.0438], ["Br", "4e", 0.4623, 0.6838, 0.2976]], "relaxed_in": "r²SCAN+rVV10", "starting_structure": "a measured one from the Crystallography Open Database"}, "values": {"curie_temperature_K": null, "mean_field_temperature_K": null, "curie_weiss_temperature_K": 4.7, "model_keeps_the_order": false, "magnon_bandwidth_meV": null, "mean_spins_with_what_they_induce_μB": {"Fe": 4.0}, "chief_couplings": [{"pair": "Fe–Fe", "distance_Å": 6.06, "neighbours": 4, "J_meV": 0.34}, {"pair": "Fe–Fe", "distance_Å": 6.93, "neighbours": 2, "J_meV": -0.03}, {"pair": "Fe–Fe", "distance_Å": 10.18, "neighbours": 2, "J_meV": -0.04}]}, "ground_state": {"method": "r²SCAN+rVV10", "program": "dft", "energy_above_hull_meV_per_atom": 238, "magnetic_order": "ferromagnetic", "kind_of_order_is_decided_in_this_method": false}, "notes_on_the_results": {"notes": ["They are fitted to E = −Σ J e·e over pairs of unit vectors, so a positive J favours parallel spins. There are 3 couplings, out to 10.2 Å, which take in those of longer bonds. The fit misses the energies by 0.02 meV per spin, where those energies span 1.4 meV per spin. So large a misfit could hide weak couplings that matter, so the results are rough.", "All of one atom's couplings add up to: Fe +1.22 meV.", "Cooled in UppASD, the model ends in another collinear order, 0.07 meV per spin below this order. That gain is 10.5% of the cooled state's energy. In that state the Fe–Fe pairs at 10.18 Å that are parallel in this order have a mean cosine of −1.00.", "In a classical Monte Carlo (UppASD) the cooled state orders at 3.2 K, against 5.3 K in mean field. Since that state isn't the collinear order that was calculated, neither of its temperatures is given as a value.", "The remaining notes are on the crystal's structure and ground state.", "Its volume ends 5% smaller than in the measured structure from which it began. The calculation leaves out thermal and zero-point expansion.", "The magnetic order is undecided, since the lowest states are too close to rank with confidence."]}, "run_times": {"this_property": ["r²SCAN+rVV10 single point, 11 runs (spin-polarised): from 24 s (66 atoms, 36 k-points) to 65 s (132 atoms, 18 k-points) on 16 vCPUs (AMD EPYC), summing to 8.1 min.", "UppASD, classical Heisenberg Monte Carlo temperature scan with the model's ground state (2 spins and 8 couplings per cell, supercells of some thousands of spins): 27 s on 16 vCPUs (AMD EPYC).", "Together these used 2.3 vCPU-hours."]}}